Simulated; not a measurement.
{"material": "amorphous HfAl₂O₅", "defect": "Cd in place of Al", "method": "These results are calculated by density functional theory, in the hybrid HSE06 unless a key names another functional. The film is modelled by 6 periodic cells, with no surface, which were chosen from 8 for a low energy and a wide gap. First the learned potential PET-MAD-S 1.6 quenched them from the melt at about 70 K/ps, with springs to keep hot anions from pairing. r²SCAN then aged each by keeping whichever of over 100 local disturbances lowered it, and r²SCAN+rVV10 relaxed it to zero stress. Plain r²SCAN then relaxed its atoms once more. Each site is a random Al atom of a cell. The film only relaxes about the defect, and isn't melted or annealed with it, so an impurity that was there during growth may be bonded otherwise. Our plane-wave PAW DFT code relaxed each charge at fixed volume and spin, first in r²SCAN (500 eV) from distorted starts and from the neighbouring charges' structures, and then in HSE06 (450 eV) from the best of those, at the k-point (¼, ¼, ¼), with Γ too for the band edges. Spin–orbit coupling and zero-point motion are left out. Charged cells have Kumagai and Oba's correction, and vertical levels that of Gake et al., both in our own code, with the film's dielectric constants from perturbation theory in r²SCAN, at Γ in one to three of its cells.", "known_error": "In our tests, mostly on vacancies, H and main-group guests in oxides and nitrides, a site's thermodynamic level in HSE06 moved by 0.05 eV in VASP at the same structures (root mean square), by 0.2 in a cell four times as large, and by 0.2 with 60% more starts, which moved a mean of six sites by 0.1. Most hardly moved, and a few by 1 eV or more. Those starts moved HSE06's vertical levels by 0.4 eV, and formation energies in both HSE06 and r²SCAN by 0.2, apart from two sites in Si₃N₄. Where we compared them, HSE06's gaps of such cells lay from about 1.5 eV under measured ones (SiO₂ and AlN) to about 1 over (Nb₂O₅), so whether a level near an edge is in a real film's gap isn't settled.", "check_against_measurements": "In HSE06, eleven vertical levels in amorphous oxides were 0.9 eV from measured absorption, photoemission and detrapping energies (root mean square), which misses our bar of 0.6, though an absorption also has the attraction that these leave out. The error in a change was 1.2 eV, against 2.1 for predicting none. HSE06's thermodynamic levels in two silicate glasses failed against redox potentials in melts: under 80% of pairs were in order, and changes were worse than predicting none. A melt compensates each charge and these cells don't, and the errors follow the defect's charge, by about 1 eV for each unit.", "definitions": "A level is the Fermi level at which two relaxed charges are equal in energy, whatever barrier lies between them. A vertical level keeps the atoms of its first charge, and has no attraction between electron and hole. Each method's edges are its own highest filled and lowest empty levels of the same cell with nothing added. They can be tail states, and they and the film's own traps can lie on the miscoordinated atoms that a fast quench leaves. U is the level at which a charge gains an electron less that at which it loses one. It is given only at sites where every carrier is on or beside the defect, and the spin on the Cd changes in both steps with no bond between anions made or broken, so its mean needn't be the difference of the mean levels. A carrier counts as spread if under about half of it lies in a sphere of 15 atoms' volume. So small a cell can't hold a shallow, hydrogen-like state. A state with no unpaired electron is spin-restricted. Each method has its own state of each charge, which is the lowest that it found, except that one with a spread carrier has to be 0.7 eV lower to count, and one with a carrier trapped elsewhere 0.5 eV. Charges that weren't tried can be lower, as the film itself can trap further carriers. A bond is any contact within 0.45 Å of the covalent radii's sum that no third atom bridges at over 80°. Formation energies have the Fermi level at the method's own valence edge, and exchange atoms with hcp Cd and fcc Al. They leave out what the glass itself gained, where undoing the defect shows a gain. If the Cd held all the change, its formal valence would be the charge plus 3. An atom's spin or share is that in its Voronoi cell.", "charges_tried": ["0", "−1"], "site": "6 of 6", "place_angstrom": [8.58, 11.52, 2.58], "bonds_of_the_Al_that_was_there_in_r2scan": "O at 1.79, O at 1.81, O at 1.86, O at 1.98, O at 2.08 Å", "the_host_cells_atoms_by_number_of_bonds_in_r2scan": {"Al": {"4": 12, "5": 16}, "Hf": {"5": 1, "6": 6, "7": 6, "8": 1}, "O": {"2": 1, "3": 59, "4": 10}}, "structure_before_relaxing_made_from_the_r2scan_host": {"lattice_angstrom": [[10.791, 0.1, -0.042], [0.098, 10.955, 0.252], [-0.041, 0.252, 10.757]], "positions_angstrom": {"Al1": [6.26, 1.24, 0.0], "Al2": [2.2, 8.17, 2.0], "Al3": [8.25, 2.68, 8.55], "Al4": [1.73, 4.39, 8.65], "Al5": [5.03, 7.85, 1.93], "Al6": [6.22, 3.87, 6.17], "Al7": [8.32, 8.06, 10.44], "Al8": [5.21, 2.36, 2.54], "Al9": [2.79, 6.66, 9.93], "Al10": [5.79, 10.55, 2.61], "Al11": [7.37, 8.32, 4.0], "Al12": [9.44, 3.88, 0.47], "Al13": [7.8, 1.38, 5.52], "Al14": [8.97, 5.98, 2.09], "Al15": [10.79, 7.15, 8.44], "Al16": [3.87, 10.4, 11.01], "Al17": [1.21, 5.73, 1.28], "Al18": [5.78, 8.23, 9.68], "Al19": [8.44, 5.61, 4.8], "Al20": [10.71, 4.69, 6.47], "Al21": [3.26, 4.06, 3.18], "Al22": [4.01, 8.1, 4.74], "Al23": [6.09, 8.08, 6.47], "Al24": [4.8, 5.66, 8.22], "Al25": [1.66, 9.48, 9.8], "Al26": [0.92, 7.46, 5.62], "Al27": [5.47, 5.59, 3.84], "Hf28": [10.23, 8.89, 2.64], "Hf29": [9.37, 9.44, 5.95], "Hf30": [7.17, 10.64, 8.34], "Hf31": [10.33, 0.57, 7.71], "Hf32": [10.05, 2.88, 3.55], "Hf33": [2.32, 0.38, 2.7], "Hf34": [3.43, 1.25, 8.37], "Hf35": [2.83, 5.14, 5.9], "Hf36": [5.97, 4.76, 0.58], "Hf37": [10.67, 1.09, 0.13], "Hf38": [4.91, 0.54, 5.57], "Hf39": [1.71, 1.91, 5.59], "Hf40": [2.41, 3.09, 0.57], "Hf41": [7.77, 5.65, 8.47], "O42": [0.86, 5.72, 5.5], "O43": [2.72, 6.77, 0.94], "O44": [7.21, 1.45, 9.35], "O45": [5.57, 7.2, 4.8], "O46": [9.09, 5.53, 6.43], "O47": [10.81, 8.14, 6.98], "O48": [5.6, 0.9, 3.52], "O49": [2.68, 7.49, 5.71], "O50": [5.9, 4.79, 9.34], "O51": [7.29, 10.73, 6.12], "O52": [8.58, 4.13, 9.64], "O53": [1.34, 9.62, 2.91], "O54": [8.56, 1.6, 7.09], "O55": [5.67, 6.25, 2.12], "O56": [6.11, 2.66, 1.03], "O57": [10.48, 11.08, 5.95], "O58": [9.45, 4.78, 3.56], "O59": [13.15, 9.38, 0.61], "O60": [-0.23, 8.3, 4.61], "O61": [5.24, 0.49, 7.6], "O62": [3.12, 10.33, 9.27], "O63": [6.23, 6.52, 7.42], "O64": [3.43, 2.3, 2.33], "O65": [1.74, 5.21, 10.32], "O66": [4.63, 0.95, 10.21], "O67": [6.18, 8.89, 2.85], "O68": [10.48, 3.11, 5.49], "O69": [4.88, 9.38, 5.66], "O70": [2.99, 0.43, 4.6], "O71": [7.94, 4.74, 1.31], "O72": [0.72, 7.22, 2.28], "O73": [6.04, 8.93, 8.05], "O74": [3.65, 8.19, 3.02], "O75": [0.9, 1.64, 3.52], "O76": [6.84, 4.92, 4.86], "O77": [8.54, 1.55, 3.9], "O78": [2.66, 2.94, 9.29], "O79": [6.27, 2.23, 5.59], "O80": [9.27, 2.2, 1.54], "O81": [0.21, 5.32, 8.19], "O82": [8.55, 9.76, 3.69], "O83": [9.18, 7.19, 9.13], "O84": [7.08, 11.22, 1.61], "O85": [5.12, 3.91, 3.25], "O86": [10.29, 5.37, 1.04], "O87": [3.62, 1.88, 6.47], "O88": [7.38, 3.86, 7.48], "O89": [9.89, 10.69, 1.68], "O90": [5.02, 8.71, 0.38], "O91": [1.57, 3.71, 6.96], "O92": [3.66, 5.63, 4.08], "O93": [1.4, 7.78, 9.37], "O94": [8.26, 6.88, 3.54], "O95": [2.59, 3.49, 4.71], "O96": [9.1, 9.95, 7.92], "O97": [0.3, 10.55, 9.79], "O98": [7.71, 8.2, 5.74], "O99": [4.42, 7.06, 9.39], "O100": [9.05, 7.74, 1.29], "O101": [0.27, 3.23, 10.95], "O102": [1.8, 1.01, 0.75], "O103": [1.81, 4.34, 2.19], "O104": [6.94, 6.92, 10.24], "O105": [2.96, 5.63, 8.12], "O106": [7.37, 9.47, 10.03], "O107": [9.83, 1.94, 9.12], "O108": [1.49, 0.99, 7.46], "O109": [4.17, 10.64, 2.01], "O110": [4.07, 4.28, 0.65], "O111": [4.7, 4.6, 6.67], "Cd112": [8.58, 11.52, 2.58]}}, "gap_in_hse06_ev": 5.51, "gap_in_r2scan_ev": 4.44, "levels": [{"charges": "0/−1", "above_valence_edge_in_hse06_ev": 1.14, "below_conduction_edge_in_hse06_ev": 4.37, "above_valence_edge_in_r2scan_ev": 0.39, "notes_on_hse06": ["Here a carrier lies mainly on the film's atoms beyond the defect's first neighbours at charge 0, in a trap that the film has anyway or that the defect made."]}], "states_in_hse06": [{"charge": "0", "unpaired_electrons": 1, "carriers": "some trapped elsewhere in the film", "lowest_of_the_charges_tried_at_fermi_levels": "below 1.14 eV", "formation_energy_in_r2scan_ev": 5.53, "bonds_of_the_added_Cd": "O at 2.12, O at 2.16, O at 2.18, O at 2.33, O at 2.38 Å", "atoms_with_most_spin": [{"atom": "O110", "spin": 0.82, "from_the_added_atom_angstrom": 5.8, "bonds": "Hf at 2.13, Hf at 2.18 Å"}, {"atom": "O56", "spin": 0.12, "from_the_added_atom_angstrom": 3.5, "bonds": "Al at 1.78, Al at 1.80, Hf at 2.18 Å"}], "unpaired_electrons_tried_in_either_method": [1], "starts": {"HSE06": 3, "r²SCAN": 9}, "largest_force_ev_per_angstrom": 0.02, "relaxed_positions_of_atoms_that_moved_over_0.15_angstrom": {"Al1": [6.01, 1.32, -0.11], "Al10": [5.66, 10.52, 2.54], "Al12": [9.58, 3.89, 0.38], "Hf36": [6.17, 4.9, 0.53], "O44": [6.98, 1.53, 9.26], "O51": [7.14, 10.78, 6.13], "O56": [5.96, 2.76, 0.94], "O66": [4.38, 1.02, 10.21], "O77": [8.47, 1.87, 4.1], "O80": [9.51, 2.4, 1.52], "O82": [8.59, 9.56, 3.83], "O84": [6.7, 11.18, 1.34], "O89": [9.99, 10.58, 1.58], "O101": [0.34, 3.23, 10.67], "O107": [9.62, 1.83, 9.19], "O109": [4.02, 10.58, 2.02], "Cd112": [8.34, 11.54, 2.63]}}, {"charge": "−1", "unpaired_electrons": 0, "lowest_of_the_charges_tried_at_fermi_levels": "above 1.14 eV", "formation_energy_in_r2scan_ev": 5.93, "correction_included_in_hse06_ev": -0.02, "bonds_of_the_added_Cd": "O at 2.12, O at 2.17, O at 2.19, O at 2.35, O at 2.37 Å", "unpaired_electrons_tried_in_either_method": [0], "starts": {"HSE06": 1, "r²SCAN": 7}, "largest_force_ev_per_angstrom": 0.022, "relaxed_positions_of_atoms_that_moved_over_0.15_angstrom": {"Al1": [6.08, 1.26, -0.09], "O44": [7.03, 1.49, 9.26], "O66": [4.43, 1.02, 10.2], "O77": [8.49, 1.87, 4.09], "O80": [9.54, 2.4, 1.52], "O82": [8.59, 9.56, 3.81], "O84": [6.74, 11.04, 1.31], "O89": [10.02, 10.61, 1.57], "O101": [0.35, 3.26, 10.66], "O107": [9.66, 1.83, 9.17], "Cd112": [8.34, 11.58, 2.59]}}]}